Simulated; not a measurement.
{"formula": "CaMgGe", "space_group": "Pnma", "property": "elastic stiffness", "method": {"name": "r²SCAN, from the stresses under strains of about 1% with the atoms relaxed, at 0 K", "program": "dft", "known_error": "In our tests of r²SCAN on semiconductors and insulators without moments, the bulk modulus was typically 6% from the measured one (167 crystals), and the shear modulus 4%, mostly too high (57)."}, "notes": ["The constants are the independent ones, in Voigt's notation, with x along a and y in the plane of a and b.", "The first three moduli are a polycrystal's, as Hill's means of Reuss's and Voigt's bounds, and they give the sound speeds and the Debye temperature. The hydrostatic bulk modulus is a single crystal's, in the limit of zero pressure. The minimum conductivity is Cahill's estimate of what vibrations alone would carry in the same solid fully disordered, at high temperature, and isn't the crystal's.", "An elastically stable crystal can still have unstable vibrations."], "caution": "The crystal's structure or ground state is in some doubt; see the notes after the results.", "values": {"bulk_modulus_GPa": 51.3, "shear_modulus_GPa": 43.0, "young_modulus_GPa": 101, "poisson_ratio": 0.17, "elastically_stable": true, "elastic_constants_GPa": {"C11": 113, "C12": 18.2, "C13": 20.6, "C22": 117, "C23": 33.6, "C33": 89.8, "C44": 50.6, "C55": 40.8, "C66": 44.1}, "density_g_per_cm3": 3.28, "hydrostatic_bulk_modulus_GPa": 51.0, "bulk_modulus_bounds_GPa": [51.0, 51.5], "shear_modulus_bounds_GPa": [42.5, 43.5], "universal_anisotropy_index": 0.13, "bulk_over_shear_modulus": 1.19, "young_moduli_along_x_y_z_GPa": [107, 103, 78.0], "linear_compressibilities_along_x_y_z_per_TPa": [6.62, 5.35, 7.62], "longitudinal_sound_speed_km_per_s": 5.75, "transverse_sound_speed_km_per_s": 3.62, "mean_sound_speed_km_per_s": 3.99, "debye_temperature_K": 417, "minimum_lattice_thermal_conductivity_W_per_m_K": 0.89}, "structure": {"cell": {"a": 7.5, "b": 4.439, "c": 8.33}, "sites": [["Ca", "4c", 0.0197, 0.25, 0.1805], ["Mg", "4c", 0.1428, 0.25, 0.5634], ["Ge", "4c", 0.2691, 0.25, 0.8856]], "relaxed_in": "r²SCAN", "starting_structure": "a calculated one from the Materials Project"}, "ground_state": {"method": "r²SCAN", "program": "dft", "energy_above_hull_meV_per_atom": 0, "magnetic_order": "none"}, "notes_on_the_results": {"notes": ["The remaining notes are on the crystal's structure and ground state.", "Learned potentials relaxed some other structures of this formula and put them higher, and DFT didn't calculate them, so one may still be lower.", "In r²SCAN, a gap as narrow as this crystal's is often half the real one, or less."]}, "run_times": {"this_property": ["r²SCAN relaxation in a fixed cell for the elastic constants, 6 runs (12 atoms, 728 k-points): from 72 s to 2.0 min (both of those: 3 steps) on 16 vCPUs, summing to 9.2 min."]}}